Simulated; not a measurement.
{"defect": "interstitial O", "place": "0.0 Å into the amorphous SiO₂ from interface 1, the upper (110) face of Si under SiO₂", "stack": "HfO₂/SiO₂ on Si(110)", "series": ["interstitial O in a stack of HfO₂/SiO₂ on Si(110), by its depth at interface 1, the upper (110) face of Si under SiO₂"], "model": "The clean cell has 290 atoms and is 10.9 × 11.5 Å in the plane. It repeats 15 Å of Si, 5 Å of amorphous SiO₂, 10 Å of amorphous HfO₂ and 5 Å of amorphous SiO₂, with no vacuum. The cell is a periodic stack of 15 Å of Si(110), at its own r²SCAN lattice in the plane, and 10 Å of amorphous HfO₂, of about 8.9 g/cm³, with 5 Å of amorphous SiO₂ between them on each side. The channel's two faces have 20 Si–O and 4 Si–H bonds. The film has just enough oxygen to close every shell. The learned potentials NEP89 and PET-MAD melted the film and cooled it over about 160 ps, with restraints that kept the faces' chosen bonds, the layers and a small dipole, and kept it from crystallising. It was chosen from several such quenches for a clean gap and a weak field in the channel, in r²SCAN. r²SCAN made and undid 24 defects in it, to let it settle, and relaxed its atoms and its period. A real interface has many local structures, and this is only one model.", "method": "Plane-wave PAW DFT in our DFT code, with waves that fade out about a cutoff of 510 eV and end at 561, the one k-point (¼, ¼, ¼) and 0.01 eV of Gaussian smearing. The meta-GGA r²SCAN and the screened hybrid HSE06 each relaxed all the atoms, at a fixed lattice. The learned potential PET-MAD, which knows no charge, relaxed 78 starts near this site and proposed 18 forms. Rough neutral single points, and then the relaxed states' orbitals, suggested which charges could be stable with the Fermi level between about -1.6 and 2.7 eV on HSE06's scale below. No charge past ±4 was tried, nor past ±2 in a cell that differs from the clean one only by an O atom or an added H. r²SCAN relaxed the likeliest forms, and some that were built by rule, with the charge +2, +1 or 0. In each charge that it held, it also relaxed any new form among the lowest two that another learned potential found from those forms and 32 or more distortions. That search had two rounds, whose starts and forms are counted together, repeats included. The second had more and other distortions, and handed up to twice as many forms to r²SCAN. HSE06 relaxed the lowest of them and further starts, with the charge +2, +1 or 0. Each charge's lowest state was then solved again, in every functional, with a free spin and a search for lower electronic states. A charge counts only if it stays at the defect. Its periodic images are removed by this study's own solution of Komsa and Pasquarello's model, with a Gaussian charge and a fitted dipole between layers of calculated permittivity, lined up at the far atoms. As a check, HSE06 relaxed each state again in a cell of twice the area, without that search. A layer's band edges are calculated apart, in the same functional on a k-mesh, and lined up by the potential at its inner atoms. They are the bulk material's, and lack a thin layer's confinement, though a monolayer's are those of the lone sheet. A crystal's have r²SCAN's shift from spin–orbit coupling, which nothing else has, and a glass's lie in the tails of its bands. No energy has vibrations or temperature.", "known_errors": "Against 10 measured levels of dangling bonds at Si and SiC under SiO₂, HSE06 was 0.58 eV off on average (28% of the gap). That failed our check, as it did no better between like cases than predicting no change. On Si its +1/0 levels were on average 0.31 eV too low (28%), and its 0/−1 levels 0.13 eV too high (12%). On SiC those of a C adatom over a second-layer C, which may not be the measured centre, were 2.01 eV too high (62%). Against 46 measured levels of main-group defects in bulk crystals, placed in the middle of such stacks' channels, HSE06 gave a value for 43, and was 0.13 eV off on average (7% of the gap). That missed our marks, but beat predicting no change between like cases. Against 24 measured levels of transition metals placed likewise, HSE06 was 0.18 eV off on average (13% of the gap). That passed our check. Against 9 measured levels in insulators, which are less surely assigned, HSE06 gave a value for 7, and was 0.54 eV off on average (8% of the insulator's calculated gap), mostly too low. That missed our marks, but beat predicting no change between like cases. Against 36 measured valence offsets at insulators, HSE06 was 0.73 eV off on average (36% of their size), mostly too low. That missed our marks, but beat predicting no change between like cases. HSE06's isotropic hyperfine couplings were a median of 22% from 9 measured ones. That missed our marks, but beat predicting no change between like cases. This stack's HSE06 barrier for holes from Si into amorphous SiO₂, as a mean over its interfaces, is 0.91 eV (20%) under the median of 4 laboratories' measurements. This stack's HSE06 barrier for holes from amorphous HfO₂ into amorphous SiO₂, as a mean over its interfaces, is 0.26 eV (25%) under the median of 2 laboratories' measurements. This stack's HSE06 barrier for electrons from the valence edge of Si into amorphous SiO₂, as a mean over its interfaces, is 0.33 eV (8%) under the median of 2 laboratories' measurements. A 4×4 k-mesh moved r²SCAN's formation energies of seven defects by up to 0.03 eV (about 1%) in a stack on Si that is 12 Å wide, and a Si vacancy's by 0.18 eV (about 5%) in one of 11 Å. The search for forms had one round unless the method says two, and it can miss a lower one, above all in a glass. After one round, a harder search put some charge over 0.1 eV lower in r²SCAN in 18 of 70 random defects, by 0.55 eV on average (19% of those formation energies) and up to 1.3. After two, a third round did so in 8 of 50 others, by 0.47 eV on average (23% of those formation energies) and up to 1.0. A state with fewer than two unpaired electrons had our DFT code's light search for lower electronic states, and its standard one lowered none of 180 such states. In 139 defects, VASP's r²SCAN levels on the same structures differed by 0.02 eV on average (0.8% of the first layer's HSE06 gap).", "notes": ["In HSE06's charge +2 the defect's rebonding has left Si91 short of a bond, about 6 Å away and 0.9 Å into the Si from interface 1, the upper (110) face of Si under SiO₂. A carrier on such an atom counts as staying at the defect, but the place given and the model of the images don't follow it there. ", "In a cell of twice the area, charge +2 didn't stay at the defect or gave no result, so it may be bound only by the small cell.", "The defect may have further levels in its own layer's wider gap, since a charge whose orbital lies in the bands of Si can't be kept on it here.", "At a level outside the gap of Si, one of the two charges would in time give its carrier to those bands. It stays at the defect here, since this thin cell's gap is wider or its own atoms hold it."], "conventions": "Edges, levels and orbitals count from each functional's own valence edge of Si, where that layer comes nearest to the defect. A formation energy has the Fermi level there, and exchanges atoms with O₂ molecules. Atoms keep their numbers in the clean stack. The near atoms' places count from the defect's centre, with z across the layers. Each is at its periodic image nearest that, so a bond may cross the cell's edge. An IAO charge is an atom's charge in our DFT code's intrinsic atomic orbitals. A distortion includes any shift of whole layers against each other, which so small a cell can exaggerate.", "band_edges_eV": {"HSE06": {"Si": {"valence": 0.0, "conduction": 1.13}, "amorphous SiO₂": {"valence": -3.54, "conduction": 3.93}, "amorphous HfO₂": {"valence": -2.85, "conduction": 2.7}}, "HISS": {"Si": {"valence": 0.0, "conduction": 1.41}, "amorphous SiO₂": {"valence": -4.04, "conduction": 4.5}, "amorphous HfO₂": {"valence": -3.23, "conduction": 3.12}}, "TASK": {"Si": {"valence": 0.0, "conduction": 1.0}, "amorphous SiO₂": {"valence": -3.36, "conduction": 5.13}, "amorphous HfO₂": {"valence": -2.6, "conduction": 2.72}}, "r²SCAN": {"Si": {"valence": 0.0, "conduction": 0.76}, "amorphous SiO₂": {"valence": -2.96, "conduction": 3.4}, "amorphous HfO₂": {"valence": -2.37, "conduction": 2.08}}, "G₀W₀ from HSE06, in the bulk crystal, on HSE06's scale, with no like correction to the defect's levels": {"known_error": "G₀W₀'s edges aren't shown to be better than the hybrids'. It has no vertex terms or vibrations, its gap of Si is 1.41 eV, or 26% over the 1.12 measured at room temperature, and a start from r²SCAN made seven crystals' gaps 6 to 15% narrower.", "Si": {"valence": -0.55, "conduction": 0.86}}}, "lowest held charges as the Fermi level rises through the gap of Si": {"HSE06": ["0"], "HISS": ["0"], "TASK": ["0"], "r²SCAN": ["0"]}, "charge_transition_levels": [{"charges": "+2/0", "eV": {"r²SCAN": -0.87}, "against Si": {"under the valence edge": ["HSE06", "HISS", "TASK", "r²SCAN"]}, "in_HSE06": {"both_charges_can_be_the_lowest": true, "note": "The two charges differ in their bonds, so the distortion and any relaxation energy include that rebonding, which may have a barrier.", "from the edges of Si, eV": {"under_conduction": 1.78}, "from the edges of amorphous SiO₂, eV": {"over_valence": 2.88, "under_conduction": 4.59}, "from the edges of amorphous HfO₂, eV": {"over_valence": 2.2, "under_conduction": 3.36}}}], "charge_states": [{"charge": "+2", "formation_energy_eV": {"HSE06": -2.73, "HISS": -3.33, "r²SCAN": -2.47}, "in_HSE06": {"net_spin_moment_mu_B": 0, "atoms": [{"atom": "O291", "bonds_angstrom": {"Si88": 1.609, "Si93": 1.635}, "bond_angles_degrees": [141.7], "iao_charge": -0.89}, {"atom": "Si87", "bonds_angstrom": {"O99": 1.622, "O100": 1.653, "Si76": 2.289, "Si94": 2.326}, "bond_angles_degrees": [101.7, 103.2, 106.0, 106.6, 118.2, 119.1], "iao_charge": 1.04, "iao_charge_in_the_clean_stack": 0.53}, {"atom": "Si91", "bonds_angstrom": {"O103": 1.621, "Si83": 2.268, "Si86": 2.313}, "bond_angles_degrees": [98.5, 129.8, 131.7], "iao_charge": 0.77, "iao_charge_in_the_clean_stack": 0.43}, {"atom": "Si88", "bonds_angstrom": {"O291": 1.609, "O209": 1.918, "Si95": 2.287, "Si73": 2.355}, "bond_angles_degrees": [95.1, 98.2, 108.2, 114.2, 117.3, 122.0], "iao_charge": 0.9, "iao_charge_in_the_clean_stack": 0.45}, {"atom": "Si93", "bonds_angstrom": {"O105": 1.629, "O291": 1.635, "Si85": 2.376, "Si82": 2.426}, "bond_angles_degrees": [99.7, 101.3, 103.9, 112.5, 113.8, 124.9], "iao_charge": 1.05, "iao_charge_in_the_clean_stack": 0.53}, {"atom": "O100", "bonds_angstrom": {"Si175": 1.586, "Si87": 1.653}, "bond_angles_degrees": [151.4], "iao_charge": -0.91, "iao_charge_in_the_clean_stack": -0.91}], "new_bonds_angstrom": {"Si87–O100": 1.65, "Si88–O209": 1.92, "Si88–O291": 1.61, "Si93–O291": 1.63}, "broken_bonds_angstrom": {"Si87–Si91": 3.66, "Si88–Si93": 3.06, "Si88–O100": 2.81}, "largest_move_of_a_host_atom_angstrom": {"within 5 Å": 1.11, "beyond": 0.68}, "included_correction_for_periodic_images_eV": 0.03, "near_atoms_angstrom": {"Si85": [0.94, -0.39], "Si93": [-0.65, -1.04, -0.28], "O97": [1.44, 1.2, 1.05], "O291": [-2.15, -0.08], "O105": [-1.71, -1.4, 0.9], "Si92": [-0.57, 2.85, -0.76], "Si82": [-1.62, -1.1, -2.5], "Si254": [1.1, 1.5, 2.6], "Si77": [2.12, 0.94, -2.4], "H104": [-1.55, 3.1, 0.34], "O164": [0.75, 0.16, 3.43], "O189": [1.76, -1.86, 2.41], "O217": [-0.23, 2.42, 2.76], "Si88": [1.09, -3.53], "Si277": [-2.17, -2.41, 2.12], "O100": [3.35, -2.14, 0.23], "Si83": [-2.93, 0.81, -2.77], "O103": [-3.97, 1.03, 0.62], "Si175": [2.76, -2.73, 1.58], "Si91": [-4.04, 1.52, -0.92], "Si76": [3.46, -0.97, -2.66], "O99": [4.58, 0.07, 0.37], "O209": [1.93, -4.11, 0.93], "Si87": [4.44, -1.22, -0.6], "Si73": [2.32, -3.05, -2.64], "Si95": [-0.49, -5.18, -0.83], "Si94": [-4.59, -2.57, -0.93], "Si86": [5.18, 3.1, -0.71]}}}, {"charge": "0", "formation_energy_eV": {"HSE06": -4.05, "HISS": -4.42, "r²SCAN": -4.22}, "in_HSE06": {"net_spin_moment_mu_B": 0, "atoms": [{"atom": "O291", "bonds_angstrom": {"Si93": 1.615, "Si85": 1.618}, "bond_angles_degrees": [149.2], "iao_charge": -0.9}, {"atom": "Si85", "bonds_angstrom": {"O291": 1.618, "O97": 1.655, "Si92": 2.297, "Si77": 2.469}, "bond_angles_degrees": [100.8, 103.8, 107.1, 108.4, 115.5, 120.6], "iao_charge": 1.07, "iao_charge_in_the_clean_stack": 0.55}, {"atom": "Si93", "bonds_angstrom": {"O291": 1.615, "O105": 1.636, "Si88": 2.325, "Si82": 2.393}, "bond_angles_degrees": [104.2, 106.2, 107.8, 108.2, 112.3, 117.9], "iao_charge": 1.05, "iao_charge_in_the_clean_stack": 0.53}], "new_bonds_angstrom": {"Si85–O291": 1.62, "Si93–O291": 1.62}, "broken_bonds_angstrom": {"Si85–Si93": 3.12}, "largest_move_of_a_host_atom_angstrom": {"within 5 Å": 0.45, "beyond": 0.25}, "included_correction_for_periodic_images_eV": 0.0, "near_atoms_angstrom": {"O291": [0.0, 0.0, 0.0], "Si93": [-0.68, -1.39, -0.45], "Si85": [0.92, 1.28, -0.36], "O97": [1.66, 1.55, 1.09], "O105": [-1.65, -1.85, 0.78], "Si92": [-0.45, 3.07, -0.77], "Si88": [1.01, -2.93, -0.86], "Si82": [-1.69, -1.05, -2.6], "Si254": [1.19, 1.6, 2.63], "O164": [0.85, 0.2, 3.36], "Si77": [2.25, 1.08, -2.43], "H104": [-1.41, 3.24, 0.36], "O100": [2.34, -2.7, 0.13], "O189": [1.64, -1.97, 2.52], "O217": [-0.21, 2.41, 2.83], "Si277": [-2.22, -2.6, 2.11], "Si83": [-2.88, 0.96, -2.74]}}, "change of HSE06's formation energy in a cell of twice the area, eV": -0.04, "higher_forms_without_the_electronic_search": {"r²SCAN": [{"eV_higher": 0.6, "net_spin_moment_mu_B": 0, "new_bonds_angstrom": {"Si88–O291": 1.62, "Si93–O291": 1.62}, "broken_bonds_angstrom": {"Si88–Si93": 3.08}}, {"eV_higher": 0.73, "net_spin_moment_mu_B": 0, "new_bonds_angstrom": {"Si85–O291": 1.66, "Si92–O97": 1.64, "Si254–O291": 1.61}, "broken_bonds_angstrom": {"Si85–Si92": 3.01, "O97–Si254": 3.36}}, {"eV_higher": 0.84, "net_spin_moment_mu_B": 0, "new_bonds_angstrom": {"Si87–O100": 1.64, "Si88–O291": 1.68, "Si94–O100": 1.64, "Si175–O291": 1.61}, "broken_bonds_angstrom": {"Si87–Si94": 2.99, "Si88–O100": 5.11, "O100–Si175": 4.24}}, {"eV_higher": 0.91, "net_spin_moment_mu_B": 0, "new_bonds_angstrom": {"Si77–O97": 1.67, "Si85–Si254": 2.41, "Si85–O291": 1.62, "Si93–O291": 1.62}, "broken_bonds_angstrom": {"Si77–Si85": 3.2, "Si85–Si93": 3.09, "O97–Si254": 3.68}}]}}], "to_add_to_HSE06's_formation_energies_eV": {"with O from amorphous SiO₂ that is in equilibrium with the element Si": 4.29}, "charges_tried_and_not_held": {"HSE06": {"+1": "a hole lay in the stack's own filled states, wholly or in part"}, "r²SCAN": {"+1": "a hole lay in the stack's own filled states, wholly or in part"}}, "agreement_of_the_functionals": {"formation_energies_of_one_sign": "2 of 2"}, "run_times": ["r²SCAN relaxation in our DFT code, 5 runs (290 to 291 atoms): 198 to 853 s each on 16 vCPUs (AMD EPYC, Intel Xeon, Intel Xeon 6975P-C).", "search of the defect's forms with the learned potential PET-MAD, 2 runs (291 atoms): 451 to 478 s each on 16 vCPUs (Intel Xeon).", "r²SCAN single point with a search for lower states in our DFT code (290 atoms): 184 s on 32 vCPUs (AMD EPYC).", "r²SCAN rough single points on the proposed forms in our DFT code, 3 runs (291 atoms): 51 to 251 s each on 16 vCPUs (AMD EPYC, AMD EPYC 9755, Intel Xeon).", "r²SCAN relaxation in our DFT code, 10 runs (290 to 291 atoms): 15 to 27 s each on one H100.", "relaxations with a learned potential, and not DFT, 4 runs (291 atoms): 4 to 18 s each on one shared H100.", "r²SCAN single point with a search for lower states in our DFT code, 2 runs (291 atoms): 20 to 31 s each on one H100.", "HSE06 relaxation in our DFT code (290 atoms): 464 s on 32 vCPUs (AMD EPYC).", "HSE06 single point with a search for lower states in our DFT code (290 atoms): 86 s on one H200.", "HSE06 relaxation in our DFT code, 5 runs (291 to 581 atoms): 25 to 91 s each on one H100.", "HSE06 single point with a search for lower states in our DFT code, 2 runs (291 atoms): 72 to 73 s each on one H100.", "HISS single point with a search for lower states in our DFT code, 2 runs (291 atoms): 92 to 93 s each on one H100.", "HISS single point with a search for lower states in our DFT code (290 atoms): 100 s on one H200.", "TASK single point with a search for lower states in our DFT code, 2 runs (291 atoms): 20 to 21 s each on one H100.", "TASK single point with a search for lower states in our DFT code (290 atoms): 185 s on 32 vCPUs (AMD EPYC).", "HSE06 relaxation in our DFT code (581 atoms): 2,121 s on 60 vCPUs (AMD EPYC)."]}